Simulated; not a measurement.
{"formula": "CdPt3O6", "space_group": "Cmmm", "property": "large polarons", "method": {"name": "r²SCAN, by Fröhlich's model and Feynman's solution of it, from the band masses, the Born charges and the vibrations at Γ", "program": "dft", "known_error": "In our tests on six simple semiconductors and halides, the electrons' coupling lay within 20% of the value that follows from measurements in five (listed by Devreese, arXiv:cond-mat/0004497) and was half of it in CuCl (whose measured phonon we took from memory), and holes, edges of d or f bands and compounds of Pb, Bi or Po weren't tested."}, "notes": ["Spin–orbit coupling is left out. Where an edge is made of the levels of Pt, other than s levels, it can change that carrier's mass severalfold, and the other values change with the mass.", "Masses are in electron masses, at the polar phonons' energy from each band edge, and α is the Fröhlich coupling. The model leaves out short-range forces, which can trap a carrier whatever its α.", "Here k is in the reciprocal vectors of the cell that is given.", "The remaining notes are on the crystal's structure and ground state.", "The gap of an oxide of Zn, Cd, In or tetravalent Sn in r²SCAN is often half the real one."], "caution": "Some of these results are doubtful; see the notes after them.", "structure": {"cell": {"a": 7.224, "b": 10.195, "c": 3.188}, "sites": [["Cd", "2a", 0, 0, 0], ["Pt", "2b", 0.5, 0, 0], ["Pt", "4f", 0.25, 0.25, 0.5], ["O", "4j", 0, 0.1624, 0.5], ["O", "8p", 0.2061, 0.3705, 0]], "relaxed_in": "r²SCAN", "starting_structure": "a calculated one from the Materials Project"}, "values": {"electron_frohlich_coupling": 0.832, "electron_polaron_binding_meV": 28, "electron_polaron_mass_m_e": 3.3, "hole_frohlich_coupling": null, "hole_polaron_binding_meV": null, "hole_polaron_mass_m_e": null, "mean_longitudinal_polar_phonon_meV": 33}, "ground_state": {"method": "r²SCAN", "program": "dft", "energy_above_hull_meV_per_atom": 0, "magnetic_order": "none"}, "notes_on_the_results": {"notes": ["ε∞ is 11.28 and ε₀ is 14.9, and 1/ε∞ − 1/ε₀, as a mean over directions, is 0.0217. The longitudinal polar modes that screen most lie between 14 and 84 meV. One mean stands for them only roughly.", "Electrons, at a point near k = (0, 0.76, 0.5): the conductivity mass is 2.9, and α uses ⟨√m⟩² = 3.0. Summed over the polar modes, α is 0.83, and with a mean phonon of 33 meV the length √(ħ/2mω) is 6.2 Å. The polaron is bound by 27.5 meV, and its mass is 3.3. Another valley at a point near k = (0.5, 0.5, 0.38), 0.06 eV further from the gap, is left out.", "Holes, at the zone-boundary point k = (0, 1, 0.5): the conductivity mass is 0.83, and α uses ⟨√m⟩² = 2.4. Summed over the polar modes, α is 0.78, and with a mean phonon of 32 meV the length √(ħ/2mω) is 7.0 Å. The polaron is bound by 25.5 meV, and its mass is 1.1. With the band's anisotropy, the coupling is taken to add to the polaron's mass as α = 1.32 would in a round band. By direction and band, the masses run from about 0.33 to 23 or more, so one mass stands for them only roughly. None of these numbers for the holes counts as a value, since in r²SCAN another valley at the zone-boundary point k = (0.5, 0.5, 0.5), or a flat stretch of the band, lies within 0.05 eV of their edge, and the model leaves that out.", "With so narrow a calculated gap, ε∞ and a light band's mass can be far off, and the polarons' values with them."]}, "run_times": {"this_property": ["r²SCAN DFPT Γ-point phonons, permittivity and Born charges with their ground state (10 atoms, 300 k-points, 684-point k-mesh for the density and further k-points of its own for the field's response): 73 s on 16 vCPUs (AMD EPYC).", "r²SCAN single point with band energies, 8 runs (10 atoms, 180 k-points): from 7 s (bands at 1 k-point) to 15 s (bands at 99 k-points) on 4 vCPUs (AMD EPYC), summing to 76 s.", "Together these used 25 vCPU-minutes."]}}